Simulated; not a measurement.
{"film": "amorphous In–Ga–Zn oxide (In:Ga:Zn = 1:1:2)", "defect": "one added O", "series": "Added O atoms in amorphous In–Ga–Zn oxide (In:Ga:Zn = 1:1:2), from site to site", "method": "Plane-wave PAW DFT in our DFT code, at the one k-point (¼, ¼, ¼) and at the film's own fixed lattice. r²SCAN found the structures, with the middle of a smooth cutoff at 330 eV in the searches and then at 540 eV. HSE06, DD-PBE0 and HISS are single points at those structures, at 510 eV. DD-PBE0 has 1/ε∞ = 0.28 of exact exchange, by the film's calculated ε∞, and HISS is a double range-separated hybrid. An even number of electrons was relaxed without spin, and then tested for a lower magnetic state in r²SCAN, but in the hybrids only at a peroxide's saddles with a narrow gap. \"HSE06, relaxed\" is no single point, but has each structure converged again in HSE06. At each charge DFT relaxed starting structures about the site. Where a first round of those gave a form of the wanted sort, with an even number of electrons, a learned potential proposed more. The lowest form of that sort was taken, which needn't be the lowest in the cell. Where hops were searched, it then settled, step by step, into any lower minimum that it reaches with its charge kept, either over less than 0.2 eV or, if that minimum is no hop away, by a way no higher than its lowest hop. The film wasn't annealed about it. At −2 the added O is an oxide ion like the rest, and is taken to be the one that is left over when all O are matched to the perfect film's sites by the least movement. At 0 two O are bonded, as a peroxide. The first starts lay within about 3.5 Å of the chosen O, and were followed wherever they relaxed to. The charge −1, which has one hole within 4.2 Å of the added O, was searched from their forms. A single hole counts as trapped if two atoms have at least 0.45 of its spin in r²SCAN, by Hirshfeld's moments. r²SCAN tends to spread a hole, and to distort the film too little about it. It may find none where a hybrid would, and the hybrids' single points may bind one too weakly. That, or a missed form, would make the correlation energy U too low. So a hole was also relaxed in HSE06 directly, with the metals pushed back from one O near the defect, and the spin set there. It began from r²SCAN's lowest minimum, or from the form with no hole, and r²SCAN's starts may include its result. In \"HSE06, relaxed\", levels and comparisons between sites take the lower of the two forms, unless that hole went over 4.2 Å away. Where it's over 0.1 eV the lower, those comparisons leave out the other methods' values that involve this charge, as a film's means always do. They leave out those values in every method where HSE06's hole didn't stay at the defect, and r²SCAN's lies over 0.2 eV above one that spread or went elsewhere. A formation energy has the Fermi level at the same method's conduction edge, counts O from ½O₂ at rest, and has Kumagai and Oba's correction for a charge's images. A level (q/q′) is the Fermi level at which those charges' lowest forms tie. Unless they say otherwise, levels are counted from the same method's conduction edge in the perfect cell, with its atoms at rest, so a positive one is in the band. The valence edge is that cell's highest filled level, and a level under it means that the holes would rather be in the band. Two charges' forms may lie at different places, and what is calculated from both then includes the energy of that move. The edges are from a 2×2×2 mesh through Γ. Electrons that spread over more than a quarter of the atoms are the band's, and give no value. Atoms' charges and spins, lengths and harmonic wavenumbers are r²SCAN's, the last with all but the defect's own atoms held. A free energy adds the ideal gases, those atoms' modes and an O₂'s spin states, less the chosen O's three modes for each O of the film that those atoms include or replace, and no other change in the film's vibrations or edges. To see whether the glass itself had relaxed, each of r²SCAN's forms was undone and relaxed, which can miss a gain. A form one hop away wasn't, and may include one. It's the end of a hop that was recorded, and others may end lower. In, Ga and Zn count as bonded to O, F or N within 2.65, 2.35 and 2.5 Å, and to Cl within 0.35 more. Two anions are bonded within 2.1 Å, or 2.3 with Cl. A metal's count of O leaves out an added O₂. Its bond to O is broken or made if it passes that length by 0.15 Å on both sides. Coordinates are in Å from the middle of the defect's anions, or from the O that has most of a lone hole, as are a form's distances to the chosen site and to other forms. The film's change leaves out any atom that is added or taken out, with its bonds.", "film's_making": "The film is modelled by 8 cubic, periodic and stoichiometric cells of 162 atoms, with no surface and no hydrogen of their own. A learned potential cooled each from a melt, at 30 K/ps from 1,900 to 700 K, at no pressure. Most compositions were cooled more slowly, but those like this one then tend to crystallise. r²SCAN relaxed the cells to zero pressure, though a cube keeps a shear stress of about 1 GPa, and aged them: it put a vacancy (neutral, and +2) or a proton at each O, or a hydride beside each metal atom, relaxed, undid that and relaxed again, and kept any form that was over 0.04 eV lower with no O–O or metal–metal bond. A wider search can still find lower ones. A sputtered or ALD film isn't made so, and its structure may differ.", "known_errors": "At 30 sites of ten such defects in three compositions, r²SCAN's search was repeated with up to twice the starts and other random shakes. Of their 55 forms, 51 kept their energy within 0.05 eV. The other four differed by 0.3 to 0.5 eV (20 to 35% of r²SCAN's mean gap), two each way, so a search can miss a lower form. In cells four times as large, relaxed again in r²SCAN at the lower cutoff and with no new search, 55 formation energies moved by 0.13 eV, and 39 levels by 0.12 (root mean squares; both about 9% of that gap). Those of charged added O, of two holes and of two trapped electrons moved by up to 0.5. At the same structures, 16 r²SCAN levels differed in VASP by 0.04 eV, and 47 formation energies by 0.08 (root mean squares; 3 and 6% of that gap). From each method's conduction edge, 27 two-electron levels of added O, and of N, F or Cl in an O's place, lay on average 0.60 eV higher in r²SCAN than in the RPA with G₀W₀'s edge, and 0.42 higher in HSE06 (20 and 14% of G₀W₀'s gap). DD-PBE0's and HISS's differed from the RPA's by 2 and 4% of it (root mean squares).", "lab_check": "No energy or level of this defect in an amorphous film was compared with a measurement, so those and their trends with composition are unchecked. We found no sound measured energy of a peroxide of In, Ga or Zn. In crystals, the enthalpies of making Li₂O₂, SrO₂ and BaO₂ from their metals' oxides and O₂ were compared with measured ones, at 298 K and with r²SCAN's harmonic modes. HSE06's were too high by 0.29 eV for each added O (a root mean square; 49% of their size), which misses our bar of 0.2 eV, DD-PBE0's by 49%, HISS's by 41% and r²SCAN's by 27%. HSE06's changes between metals were off by 17% of the measured changes, within our bar of 50%. HSE06's gap of amorphous InGaZnO₄ is 21% under measured ones, and DD-PBE0's and HISS's are 8 to 9% over.", "cell": {"atoms": "In18 Ga18 Zn36 O90", "side_Å": 12.8, "film's_density_g/cm³": 5.67}, "site": "cell 6, site 156, an O that was chosen at random, apart from its cell's others", "cell's_gap_eV": {"r²SCAN": 1.37, "HSE06": 2.51, "DD-PBE0": 3.5, "HISS": 3.43, "HSE06, relaxed": 2.55}, "calculated_static_permittivity_in_the_correction": 11.5, "charges": [{"charge": "0", "starting_structures": "51", "it_is": "a peroxide ion", "bonds": ["O–O at 1.469 Å"], "its_anions": [{"atom": "O", "its_metals_(and_how_many_O_each_has)": "Ga at 1.97 Å (4 O), Ga at 2.05 Å (5 O)", "Bader_charge_e": -0.73}, {"atom": "O", "its_metals_(and_how_many_O_each_has)": "Ga at 1.92 Å (4 O), Zn at 1.95 Å (4 O)", "Bader_charge_e": -0.69}], "from_the_chosen_site_Å": 3.04, "film's_change": {"furthest_move": "O by 0.62 Å", "move_over_0.5_Å": "1 O", "bonds_broken": "1 Ga–O"}, "atoms_within_3.5_Å_xyz": "O -0.17 0.28 -0.66; O 0.17 -0.28 0.66; Zn 0.82 1.29 1.63; Ga 0.58 -2.13 0.39; Ga -2.08 0.75 -0.64; Ga 1.22 0.44 -2.16; O 2.66 0.59 -0.89; O -2.67 -0.89 -1.05; O -0.61 -2.83 -0.81; O 1.29 2.78 0.22; Zn -1.17 -1.69 -2.32; O -2.76 1.28 1.00; O -0.25 -0.26 -3.19; O 2.26 -2.37 -0.30; O -1.80 2.19 -1.71; O -0.06 -2.72 2.03", "its_own_atoms'_wavenumbers_cm⁻¹": [908, 568, 510, 308, 236, 220], "formation_energy_eV": {"r²SCAN": 0.65, "HSE06": 0.79, "DD-PBE0": 0.76, "HISS": 0.65, "HSE06, relaxed": 0.78}, "to_add_for_a_free_energy_eV": {"against": "0.2 bar of O₂"}}, {"charge": "−1", "starting_structures": "22, of which 18 spread the hole over many atoms", "its_anions": [{"atom": "O", "its_metals_(and_how_many_O_each_has)": "Zn at 1.97 Å (4 O), Zn at 1.99 Å (5 O), Ga at 2.07 Å (5 O)", "Bader_charge_e": -0.86, "spin": 0.69}], "atoms_with_at_least_0.1_of_the_hole's_spin": [{"atom": "O", "its_metals_(and_how_many_O_each_has)": "Zn at 1.97 Å (4 O), Zn at 1.99 Å (5 O), Ga at 2.07 Å (5 O)", "Bader_charge_e": -0.86, "spin": 0.69, "is_the_defect's_own_atom": true}, {"atom": "O", "its_metals_(and_how_many_O_each_has)": "Ga at 1.85 Å (4 O), Ga at 1.90 Å (4 O), Zn at 2.18 Å (5 O)", "Bader_charge_e": -1.24, "spin": 0.14, "from_the_first_Å": 2.53, "is_the_defect's_own_atom": false}], "from_the_chosen_site_Å": 3.82, "film's_change": {"furthest_move": "O by 1.52 Å", "move_over_0.5_Å": "1 O", "bonds_broken": "1 Zn–O", "bonds_made": "1 In–O"}, "atoms_within_3.5_Å_xyz": "O 0.00 0.00 0.00; Zn 0.57 -0.16 1.88; Zn -1.29 -1.21 -0.91; Ga 1.09 1.68 -0.54; O 1.54 1.41 1.33; O 2.24 -1.05 -0.52; O 1.00 1.01 -2.33; O 0.27 -2.39 -1.49; O -2.41 -1.46 0.61; Zn 1.31 -0.94 -2.49; O -1.04 0.61 2.80; O -2.21 0.15 -2.12; Ga 1.59 -2.82 -0.24; O 0.00 3.24 -0.53; Ga -2.22 -0.79 2.33", "formation_energy_eV": {"r²SCAN": 0.21, "HSE06": 0.47, "DD-PBE0": 0.05, "HISS": 0.1, "HSE06, relaxed": 0.42}, "of_which_the_images'_correction_in_r²SCAN_eV": 0.09, "the_hole_as_it_relaxed_in_HSE06_directly,_with_that_method's_lengths_and_spins": {"its_anions": [{"atom": "O", "its_metals_(and_how_many_O_each_has)": "Zn at 2.01 Å (4 O), Zn at 2.02 Å (5 O), Ga at 2.12 Å (5 O)", "spin": 0.84}], "atoms_with_at_least_0.1_of_the_hole's_spin": [{"atom": "O", "its_metals_(and_how_many_O_each_has)": "Zn at 2.01 Å (4 O), Zn at 2.02 Å (5 O), Ga at 2.12 Å (5 O)", "spin": 0.84, "is_the_defect's_own_atom": true}], "from_the_chosen_site_Å": 3.84, "from_the_other_charges'_forms_Å": {"0": 4.8, "−2": 0.5}, "film's_change": {"furthest_move": "O by 1.53 Å", "move_over_0.5_Å": "1 O", "bonds_broken": "1 Zn–O", "bonds_made": "1 In–O"}, "formation_energy_eV": {"HSE06, relaxed": 0.42}}}, {"charge": "−2", "starting_structures": "39", "it_is": "an oxide ion", "its_anions": [{"atom": "O", "its_metals_(and_how_many_O_each_has)": "Ga at 1.83 Å (4 O), Zn at 1.89 Å (4 O), Zn at 1.98 Å (4 O)", "Bader_charge_e": -1.29}], "from_the_chosen_site_Å": 3.9, "film's_change": {"furthest_move": "O by 1.67 Å", "move_over_0.5_Å": "4 O, 2 Zn and 1 In", "bonds_broken": "1 Ga–O and 4 Zn–O", "bonds_made": "2 In–O, 1 Ga–O and 1 Zn–O"}, "atoms_within_3.5_Å_xyz": "O 0.00 0.00 0.00; Ga 0.78 1.32 -1.00; Zn 0.27 -0.58 1.78; Zn -1.24 -1.31 -0.81; O 0.74 0.62 -2.71; O 2.27 -1.57 -0.89; O -0.19 2.89 -0.70; O 0.04 -2.67 -1.55; O -2.42 -1.86 0.57; O 1.75 0.26 2.57; O -1.24 0.10 2.88; Zn 1.11 -1.34 -2.68; O -2.41 -0.30 -2.14", "its_own_atoms'_wavenumbers_cm⁻¹": [661, 482, 235], "formation_energy_eV": {"r²SCAN": -1.04, "HSE06": -1.2, "DD-PBE0": -2.04, "HISS": -2.05, "HSE06, relaxed": -1.26}, "of_which_the_images'_correction_in_r²SCAN_eV": 0.36, "to_add_for_a_free_energy_eV": {"against": "0.2 bar of O₂"}}], "between_the_charges'_forms_in_r²SCAN_Å": {"0 and −1": 4.8, "0 and −2": 4.6, "−1 and −2": 0.5}, "levels_from_the_conduction_edge_eV": {"(0/−2)": {"r²SCAN": -0.84, "HSE06": -1.0, "DD-PBE0": -1.4, "HISS": -1.35, "HSE06, relaxed": -1.02}, "(0/−1)": {"r²SCAN": -0.44, "HSE06": -0.32, "DD-PBE0": -0.71, "HISS": -0.56, "HSE06, relaxed": -0.36}, "(−1/−2)": {"r²SCAN": -1.24, "HSE06": -1.67, "DD-PBE0": -2.09, "HISS": -2.14, "HSE06, relaxed": -1.68}}, "those_levels_over_the_valence_edge_eV": {"(0/−2)": {"r²SCAN": 0.53, "HSE06": 1.51, "DD-PBE0": 2.1, "HISS": 2.08, "HSE06, relaxed": 1.53}, "(0/−1)": {"r²SCAN": 0.93, "HSE06": 2.19, "DD-PBE0": 2.79, "HISS": 2.87, "HSE06, relaxed": 2.19}, "(−1/−2)": {"r²SCAN": 0.13, "HSE06": 0.84, "DD-PBE0": 1.4, "HISS": 1.28, "HSE06, relaxed": 0.87}}, "correlation_energy_U,_the_second_electron's_level_less_the_first's_eV": {"r²SCAN": -0.8, "HSE06": -1.35, "DD-PBE0": -1.38, "HISS": -1.59, "HSE06, relaxed": -1.32}, "stablest_of_these_charges_at_the_conduction_edge,_before_any_hop": {"r²SCAN": "−2", "HSE06": "−2", "DD-PBE0": "−2", "HISS": "−2", "HSE06, relaxed": "−2"}, "those_methods_agree_on_it": true, "notes": ["At charge −2, this is the form into which it settled while its hops were searched, 0.31 eV under the first search's lowest in r²SCAN.", "At charge −1, the film doesn't go back once the defect is undone, but in r²SCAN stays 0.44 eV over where it began.", "At charge −2, the film doesn't go back once the defect is undone, but in r²SCAN stays 0.30 eV over where it began.", "At charge −1, r²SCAN's search also reached a form that is 0.13 eV lower, but isn't counted, as it spreads its hole over many atoms."], "note_on_the_runs": "A run of rough relaxations has up to four, with the time of all and the steps of the longest.", "run_times": ["rough r²SCAN relaxations of a search, in our DFT code, 55 runs (162 to 163 atoms): 109 to 1,770 s each on 4 vCPUs (AMD EPYC, AMD EPYC 9755, Intel Xeon).", "relaxations with a learned potential, and not DFT, 2 runs (163 atoms): 5 to 6 s each on one shared H100.", "r²SCAN relaxation and single point, in our DFT code, 8 runs (162 to 163 atoms): 200 to 539 s each on 8 vCPUs (AMD EPYC, Intel Xeon).", "single points in HSE06, DD-PBE0, HISS, with the search for lower states, in our DFT code, 5 runs (163 atoms): 39 to 119 s each on one H100.", "HSE06 relaxation and single point, in our DFT code, 9 runs (163 atoms): 21 to 90 s each on one H100.", "r²SCAN force constants by finite differences, in our DFT code, 4 runs (162 to 163 atoms): 240 to 718 s each on 8 vCPUs (AMD EPYC 9755, Intel Xeon).", "the molecule O₂ in each method, in our DFT code (2 atoms): 54 s on one H200.", "rough r²SCAN relaxations of a search, in our DFT code (162 atoms): 96 s on 8 vCPUs (Intel Xeon).", "r²SCAN relaxation and single point, in our DFT code (162 atoms): 12 s on one H200.", "single points in HSE06, DD-PBE0, HISS, with the search for lower states, in our DFT code (162 atoms): 47 s on one H200.", "HSE06 relaxation and single point, in our DFT code (162 atoms): 20 s on one H200.", "single points in r²SCAN, HSE06, DD-PBE0, HISS, with the search for lower states, in our DFT code (162 atoms): 113 s on one H200.", "single points in HSE06, with the search for lower states, in our DFT code (162 atoms): 34 s on one H200."]}